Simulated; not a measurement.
{"formula": "Y3InO", "space_group": "Ama2", "property": "optical response and colour of a metal", "method": {"name": "r²SCAN+rVV10", "program": "dft", "known_error": "In our tests on 21 metals, its reflectance near 633 nm missed the measured one by 4 percentage points in the median, but by 19 to 28 in copper, TiN and AuAl₂, and in an earlier test by 38 in VN."}, "notes": ["The spectrum is that of independent particles, without local fields or spin–orbit coupling. The free electrons' damping isn't calculated, but taken as 0.1 eV. The transitions between bands are smeared by 0.1 eV, and their lifetimes, which would smooth peaks and dips, are left out.", "A reflectance is a flat surface's at normal incidence, and the colour is that of its mirror reflection in daylight. They and ε are means over polarisations. The film is free-standing and has that mean ε, and the sunlight is AM1.5G. The sphere is far smaller than the wavelength, and a value for a range is a mean over photon energy.", "The lowest plasmon is taken as the first energy at which ε₁ rises through zero with an ε₂ under 2, or under 5 if that zero is sharp. The strongest peak of energy loss can lie far higher. Over 8 eV ε₁ often grazes zero, so the plasmon can be many eV wide, and another zero could have counted. Its energy hasn't been tested against measurement."], "values": {"unscreened_plasma_energy_of_free_electrons_eV": 1.47, "least_unscreened_plasma_energy_over_polarisations_eV": 0.99, "polarisation_of_plasmon_and_onset": "along a", "lowest_plasmon_eV": 12.54, "interband_onset_eV": null, "reflectance_percent": {"450 nm": 42, "550 nm": 49, "633 nm": 51, "650 nm": 51}, "permittivity_at_633_nm": {"ε1": -2.2, "ε2": 14}, "interband_ε2": {"0.5 eV": 53, "0.75 eV": 38, "1 eV": 24, "1.25 eV": 26, "1.5 eV": 21, "2 eV": 14, "3 eV": 7.8, "5 eV": 4.6}, "plasmonic_quality_−ε1/ε2_at_633_nm": 0.16, "colour_CIELAB": {"L*": 76, "a*": -1, "b*": 7, "C*": 7}, "sunlight_absorbed_by_an_opaque_piece_percent": 48, "daylight_through_a_10_nm_film_percent": 36, "width_of_hyperbolic_range_eV": 0.0, "absorption_of_a_small_sphere_in_water_um2_per_um3": {"400 to 700 nm": 25, "700 to 1350 nm": 6.5}, "mean_interband_ε2_from_800_to_2500_nm": 32}, "structure": {"cell": {"a": 5.349, "b": 11.062, "c": 8.576}, "sites": [["Y", "4b", 0.25, 0.1056, 0], ["Y", "4b", 0.25, 0.1094, 0.4083], ["Y", "4b", 0.25, 0.3924, 0.1969], ["In", "4b", 0.25, 0.3185, 0.6857], ["O", "4a", 0, 0, 0.5474]], "relaxed_in": "r²SCAN+rVV10", "starting_structure": "a calculated one from the Alexandria database"}, "ground_state": {"method": "r²SCAN+rVV10", "program": "dft", "energy_above_hull_meV_per_atom": 39, "magnetic_order": "none"}, "notes_on_the_results": {"notes": ["The free electrons' plasma energy is 1.47 eV (1.8 along a, 1.5 along b and 1.0 along c). The plasmon is given for light polarised along a, where the crystal conducts best. That polarisation's ε₁ first rises through zero at 0.16 eV, but with an ε₂ of 144 that is too damped to count as a plasmon. The lowest zero that is sharp, or has little loss, is the plasmon at 12.54 eV.", "For light polarised along a, the ε₂ of the transitions between bands is already over 1 at 0.3 eV, the lowest energy that is looked at, so no onset is given. A clear window, in which it stays under 1 just above the plasmon, is looked for only where the plasmon lies under 5 eV.", "At 633 nm, by axis, ε is −4.1 + 14i along a, 0.82 + 12i along b and −3.2 + 15i along c. Depending on the polarisation, it reflects 55% along a, 44% along b and 54% along c, a contrast of 10 points by the unrounded values.", "The absorption of a small sphere of it in water has no strong, clear peak between 0.5 and 5 eV, but rises to 75 μm² per μm³ by 5 eV. The sphere's plasmon needs ε₁ near −3.5 and a small ε₂.", "From 3.16 eV to 5.50 eV, ε₁ is negative for one polarisation and positive for another, and that is the widest of several such stretches. But to count as hyperbolic it has to be larger in size than ε₂ in both, and no such range is 0.05 eV wide. Within that stretch it comes nearest at 4.12 eV, where ε is 2.0 + 5.6i along a, −0.63 + 6.7i along b and −1.7 + 4.9i along c.", "The remaining notes are on the crystal's structure and ground state.", "The crystal lies 39 meV per atom above another structure of this formula, one built by analogy with a form of Pr₃InO, in space group Pm-3m."]}, "run_times": {"this_property": ["r²SCAN+rVV10 single point with independent-particle optics (10 atoms, 240 k-points, 101 empty bands): 80 min on 4 vCPUs (AMD EPYC)."]}}